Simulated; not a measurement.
{"property": "core-level binding energies and their shifts (XPS)", "surface": "α-cristobalite SiO₂(101) with 4.9 single silanols per nm²", "species": "What this step leaves on the surface.", "step": "Co-reactant's ligand exchange, on α-cristobalite SiO₂(101) with 4.9 single silanols per nm²: first HfCl₄ binds at O–H and loses Cl as HCl; and in this step MeOH replaces the grafted group's Cl with OMe, releasing HCl", "equation": "O–HfCl₃* + MeOH → O–HfCl₂(OMe)* + HCl", "notation": "A star marks what is bound to the surface. The atoms before a grafted atom count the surface's hydrogens that its ligands have taken, and it may be bonded to more.", "molecules": ["HfCl₄, hafnium tetrachloride", "MeOH, methanol", "HCl, hydrogen chloride"], "structure_from": "r²SCAN+rVV10 in our DFT code relaxed it, after a search with a learned potential. In that functional the step's energy is +0.03 eV, where a negative one is downhill. That doesn't show that the step occurs, and the product may have lower forms.", "series": ["Core levels after a step on α-cristobalite SiO₂(101) with 4.9 single silanols per nm²: first MCl₄ binds at O–H and loses Cl as HCl; and in this step MeOH replaces the grafted group's Cl with OMe, releasing HCl, changing the central atom M", "Core levels after a step on α-cristobalite SiO₂(101) with 4.9 single silanols per nm²: first HfL₄ binds at O–H and loses L as HL; and in this step MeOH replaces the grafted group's L with OMe, releasing HL, changing the ligand L", "Core levels after a step on α-cristobalite SiO₂(101) with 4.9 single silanols per nm²: first HfCl₄ binds at O–H and loses Cl as HCl; and in this step HY replaces the grafted group's Cl with Y, releasing HCl, changing the molecule HY"], "slab": "The slab was cut from the bulk crystal, with two sheets of tetrahedra. Its lowest layers are held at the bulk's places, and their cut bonds are capped with H. Its top was annealed with the learned potential PET-MAD-S 1.6, and r²SCAN+rVV10 then chose among several forms. Here its cell has 65 O, 32 Si, 18 H, Hf, 2 Cl and C in all, on 1.63 nm², which makes 0.61 of the added species per nm².", "definition": "A binding energy is the energy that takes one electron out of that atom's core shell, with the other electrons relaxed and the nuclei held, as in the main line of an X-ray photoelectron spectrum (XPS). It counts from the clean face's vacuum level, with the substrate's own lines held where they are on the clean face, as spectra are aligned in practice. A measured spectrum counts from the sample's Fermi level, and so lies several eV lower, so it's the distances between the lines here, the substrate's included, that compare with one. A shift is this line less the other, so that a positive one is a higher binding energy. Its initial-state part is the change in the depth of the shell's Kohn–Sham level without a hole, and its final-state part is the rest, which is negative where the hole is better screened. Satellites, multiplets and vibrations are left out.", "method": "Plane-wave PAW DFT in VASP 6.6.1, in r²SCAN, HSE06 and PBEsol, all on that one structure, with a cutoff of 450 eV, real-space projectors, Gaussian smearing of 0.05 eV, the Γ point, and the Coulomb kernel cut off across the vacuum. The PAW files are O, Si_GW, H, Hf_sv_GW, Cl_GW and C. Each energy is the difference of two self-consistent total energies, with and without the hole (ΔSCF). The hole is spherical and has no spin, and the rest of the core is frozen. The runs have no spin. The electron leaves the slab. Our own classical correction turns the thin slab, with a hole in every cell, into a thick solid with one hole. It treats the hole as a charge in a layered dielectric (after Komsa and Pasquarello, Phys. Rev. Lett. 110, 095505, 2013), whose permittivity is the slab's own answer to a field in r²SCAN. With a hole the bands' fillings are held, with few or no empty bands, so VASP's warnings of too few bands and of their order are expected. The energy is minimised until a step gains under 3 meV, or for at most 16 steps (twice, if those still gain over 30), in PBEsol from the ground state's orbitals, and then in each other functional from the last one's. That aims at the state which grows out of the ground state, though where the hole pulls an empty level down, electrons can drift into it. Charges are Bader's, from critic2, and count the hole's own. They're only a rough guide to a shift, since a hole makes its atom's basin swell, and the border between two atoms of one element moves easily. So a species' gain of Bader electrons overstates what the hole draws from the slab, most of all where its atom is bonded to the surface. A bond here is a distance within about 0.4 Å of the sum of two covalent radii.", "scale": "The calculation gives only differences, so each functional is made to match one measured line of each element, which no shift depends on: Hf 4f7/2 at 14.2 eV from the Fermi level in hafnium (as given by the X-Ray Data Booklet), with HSE06 made to match r²SCAN on HfCl4 gas instead; Cl 2p3/2 at 207.39 eV in HCl gas (as given by Beach, 1985); O 1s at 539.9 eV in H2O gas (as given by Ozaki et al., 2016); C 1s at 290.84 eV in CH4 gas (as given by Wang and Chong, 2025); Si 2p3/2 at 107.1 eV in SiH4 gas (our estimate from the 107.3 eV that Ozaki et al., 2016 give for Si 2p, which we take for the doublet's centre). ", "known_errors": "Our lab check was on OH, water and small molecules on oxides, half of them on TiO₂. r²SCAN missed 14 measured shifts between two lines of one element in one sample by 0.30 eV on average, or 11% of their mean size (HSE06 by 0.31 eV and PBEsol by 0.29 eV), and by 1.1 at most, and had the right sign in 14 of the 14 of 0.2 eV or more. It missed 4 distances between lines of unlike elements by 0.34 eV on average, or 0.16% (HSE06 by 0.26 eV and PBEsol by 0.53 eV), and by 0.5 at most. That met our own marks. It had no case like this one, with such a species on this sort of substrate, so these values' errors may be larger. A transition metal's own line in a compound is less sure: r²SCAN missed 6 measured shifts of Ti, Cr, Fe and Co between gases by 0.45 eV on average, or 18% (HSE06 by 0.30 eV). The scale of Hf is set in a metallic crystal, and carries over to other materials less well. On such scales r²SCAN's binding energies of gases were off from measurements by -0.1 to +0.1 eV for Sn, -1.2 to -0.3 eV for Ti, -1.1 to -0.3 eV for Cr, +0.3 to +0.4 eV for Fe and +0.2 to +0.9 eV for Co (at most 0.3%), and no other element was tested. A distance between such a line and another element's has that error too, and shifts between like compounds should be surer. On the molecules by which we chose the PAW files, r²SCAN's shifts differed on average from those of all-electron PySCF, whose whole core relaxes, by 0.04 eV for Hf (2%; 3 molecules; 0.25 eV in the final-state part alone), 0.09 eV for Cl (3%; 7 molecules; 0.03 eV in the final-state part alone), 0.03 eV for O (2%; 8 molecules; 0.05 eV in the final-state part alone), 0.05 eV for C (1%; 10 molecules; 0.03 eV in the final-state part alone) and 0.18 eV for Si (7%; 6 molecules; 0.11 eV in the final-state part alone). In tests on a few insulators and semiconductors, a line moved by 0.03 eV on average and 0.16 at most with the holes twice as far apart, at the same coverage (21 holes, in PBEsol); by 0.03 eV on average and 0.10 at most with a thicker slab (9 holes, in PBEsol); by 0.01 eV on average and 0.08 at most with a finer k-mesh (15 holes, in PBEsol); by 0.03 eV on average and 0.13 at most with a cutoff of 600 eV and exact projectors (9 holes, in r²SCAN). Between our thin slabs of one compound, the distance of the substrate's own lines from each other varies by up to about 0.4 eV (0.7 in SrTiO₃). No shift of a surface species from a free molecule was checked against measurements, and such a one also has the error of the face's vacuum level. The lines are for this coverage, and include the field of the species in the other cells. In three PBEsol tests outside metals, a quarter of the coverage moved a line by 0.14 to 0.37 eV, or 14 to 27% of the species' change to the vacuum level. A line also depends on its structure: bonds 0.02 Å shorter moved one molecule's Hf 4f by 0.22 eV.", "substrate": {"about": "Its own lines are of a hole on one atom near the clean slab's middle, which is only 4 Å under its outermost atoms, moved by their initial-state shifts to the mean of that element's atoms there.", "binding_energy_eV": {"Si 2p3/2": {"r²SCAN": 108.64, "HSE06": 108.69, "PBEsol": 108.4}, "O 1s": {"r²SCAN": 537.97, "HSE06": 537.95, "PBEsol": 537.94}}, "electronic_permittivity_in_the_slab's_middle_in_r²SCAN": 2.2, "change_of_the_vacuum_level_from_the_clean_face's_in_r²SCAN_eV": 0.29}, "lines": [{"line": "Hf 4f7/2", "atom": "Hf1", "which_is": "Hf in CH3Cl2HfO, bonded to O and 2 Cl, and to 2 O of the surface", "atoms_like_it_with_itself": 1, "bond_lengths_ang": {"O": [1.93], "Cl": [2.34, 2.39], "surface O": [1.93, 2.38]}, "height_over_the_clean_face's_outermost_heavy_atom_ang": 1.2, "binding_energy_eV": {"r²SCAN": 22.81, "HSE06": 22.84, "PBEsol": 22.42}, "shifts": [{"from": "free HfCl4's Hf bonded to 4 Cl", "eV": {"r²SCAN": -1.45, "HSE06": -1.43, "PBEsol": -1.47}, "initial-state_part_in_r²SCAN_eV": -0.93, "final-state_part_in_r²SCAN_eV": -0.52}], "in_r²SCAN": {"bader_charge_without_and_with_the_hole_e": [2.51, 2.6], "species'_gain_of_bader_electrons_with_the_hole": 0.28, "correction_for_the_hole's_images_already_included_eV": 2.2}}, {"line": "Cl 2p3/2", "atom": "Cl2", "which_is": "Cl in CH3Cl2HfO, bonded to Hf", "atoms_like_it_with_itself": 1, "bond_lengths_ang": {"Hf": [2.34]}, "height_over_the_clean_face's_outermost_heavy_atom_ang": 2.8, "binding_energy_eV": {"r²SCAN": 204.42, "HSE06": 204.46, "PBEsol": 204.44}, "shifts": [{"from": "free HfCl4's Cl bonded to Hf", "eV": {"r²SCAN": -1.71, "HSE06": -1.69, "PBEsol": -1.7}, "initial-state_part_in_r²SCAN_eV": -1.17, "final-state_part_in_r²SCAN_eV": -0.54}], "in_r²SCAN": {"bader_charge_without_and_with_the_hole_e": [-0.63, 0.1], "species'_gain_of_bader_electrons_with_the_hole": 0.14, "correction_for_the_hole's_images_already_included_eV": 2.3}}, {"line": "Cl 2p3/2", "atom": "Cl3", "which_is": "Cl in CH3Cl2HfO, bonded to Hf", "atoms_like_it_with_itself": 1, "bond_lengths_ang": {"Hf": [2.39]}, "height_over_the_clean_face's_outermost_heavy_atom_ang": 2.2, "binding_energy_eV": {"r²SCAN": 204.8, "HSE06": 204.83, "PBEsol": 204.81}, "shifts": [{"from": "free HfCl4's Cl bonded to Hf", "eV": {"r²SCAN": -1.33, "HSE06": -1.32, "PBEsol": -1.33}, "initial-state_part_in_r²SCAN_eV": -0.79, "final-state_part_in_r²SCAN_eV": -0.54}], "in_r²SCAN": {"bader_charge_without_and_with_the_hole_e": [-0.66, 0.09], "species'_gain_of_bader_electrons_with_the_hole": 0.14, "correction_for_the_hole's_images_already_included_eV": 2.26}}, {"line": "O 1s", "atom": "O4", "which_is": "O in CH3Cl2HfO, bonded to C and Hf", "atoms_like_it_with_itself": 1, "bond_lengths_ang": {"C": [1.42], "Hf": [1.93]}, "hydrogen_bonds": ["accepted from O, 1.79 Å from the H"], "height_over_the_clean_face's_outermost_heavy_atom_ang": 1.2, "binding_energy_eV": {"r²SCAN": 537.43, "HSE06": 537.41, "PBEsol": 537.54}, "shifts": [{"from": "the substrate's own line", "eV": {"r²SCAN": -0.54, "HSE06": -0.55, "PBEsol": -0.41}, "initial-state_part_in_r²SCAN_eV": 0.01, "final-state_part_in_r²SCAN_eV": -0.55}, {"from": "free MeOH's O bonded to H and C", "eV": {"r²SCAN": -1.67, "HSE06": -1.69, "PBEsol": -1.64}, "initial-state_part_in_r²SCAN_eV": 0.69, "final-state_part_in_r²SCAN_eV": -2.36}], "in_r²SCAN": {"bader_charge_without_and_with_the_hole_e": [-1.2, -0.7], "species'_gain_of_bader_electrons_with_the_hole": 0.15, "correction_for_the_hole's_images_already_included_eV": 2.19}}, {"line": "C 1s", "atom": "C5", "which_is": "C in CH3Cl2HfO, bonded to 3 H and O", "atoms_like_it_with_itself": 1, "bond_lengths_ang": {"H": [1.09, 1.09, 1.09], "O": [1.42]}, "height_over_the_clean_face's_outermost_heavy_atom_ang": 1.3, "binding_energy_eV": {"r²SCAN": 291.99, "HSE06": 292.02, "PBEsol": 291.91}, "shifts": [{"from": "free MeOH's C bonded to 3 H and O", "eV": {"r²SCAN": -0.51, "HSE06": -0.5, "PBEsol": -0.57}, "initial-state_part_in_r²SCAN_eV": 0.69, "final-state_part_in_r²SCAN_eV": -1.2}], "in_r²SCAN": {"bader_charge_without_and_with_the_hole_e": [0.51, -0.52], "species'_gain_of_bader_electrons_with_the_hole": 0.09, "correction_for_the_hole's_images_already_included_eV": 2.2}}, {"line": "O 1s", "atom": "O6", "which_is": "surface O bonded to H and Si, and to Hf of the species", "atoms_like_it_with_itself": 1, "bond_lengths_ang": {"H": [0.97], "Si": [1.67], "species Hf": [2.38]}, "height_over_the_clean_face's_outermost_heavy_atom_ang": 0.0, "binding_energy_eV": {"r²SCAN": 539.38, "HSE06": 539.38, "PBEsol": 539.27}, "shifts": [{"from": "the substrate's own line", "eV": {"r²SCAN": 1.41, "HSE06": 1.43, "PBEsol": 1.33}, "initial-state_part_in_r²SCAN_eV": 1.24, "final-state_part_in_r²SCAN_eV": 0.17}], "in_r²SCAN": {"bader_charge_without_and_with_the_hole_e": [-1.46, -0.9], "correction_for_the_hole's_images_already_included_eV": 2.08}}, {"line": "O 1s", "atom": "O7", "which_is": "surface O bonded to Si, and to Hf of the species", "atoms_like_it_with_itself": 1, "bond_lengths_ang": {"Si": [1.61], "species Hf": [1.93]}, "height_over_the_clean_face's_outermost_heavy_atom_ang": -0.3, "binding_energy_eV": {"r²SCAN": 537.1, "HSE06": 537.09, "PBEsol": 537.12}, "shifts": [{"from": "the substrate's own line", "eV": {"r²SCAN": -0.87, "HSE06": -0.86, "PBEsol": -0.82}, "initial-state_part_in_r²SCAN_eV": -0.27, "final-state_part_in_r²SCAN_eV": -0.6}], "in_r²SCAN": {"bader_charge_without_and_with_the_hole_e": [-1.44, -0.82], "correction_for_the_hole's_images_already_included_eV": 2.08}}], "agreement_of_the_functionals": {"shifts_whose_sign_they_agree_on": 8, "shifts_whose_sign_they_disagree_on": 0, "their_mean_span": "0.06 eV, or 5% of the shifts' mean size"}, "clean_face's_top_atoms'_binding_energies_in_r²SCAN_eV": ["O bonded to H and Si, 0.3 Å deep: 538.52", "O bonded to 2 Si, 1.3 Å deep: 538.13", "O bonded to 2 Si, 1.9 Å deep: 538.04", "O bonded to 2 Si, 2.9 Å deep: 537.98"], "structure": {"about": "In Å, with z along the outward normal. The atoms with lines are numbered, and the rest of the species and the slab's nearest atoms follow.", "cell_ang": [[12.857, 0.0, 0.0], [-2.052, 12.692, 0.0], [0.0, 0.0, 21.0]], "atoms": ["Hf1 0.00 0.00 0.00", "Cl2 -1.74 0.19 1.56", "Cl3 1.10 -1.87 1.00", "O4 0.50 1.86 -0.03", "C5 1.55 2.81 0.06", "O6 2.04 -0.11 -1.22", "O7 -1.03 -0.44 -1.57", "H 1.56 3.44 -0.83", "H 1.41 3.44 0.94", "H 2.52 2.30 0.14", "H 2.46 -0.98 -1.07", "Si -1.37 -1.04 -3.03", "Si 2.41 0.61 -2.68", "H -0.93 2.75 -0.65", "O 1.10 1.47 -3.02", "O -0.87 0.04 -4.14", "O -0.56 -2.43 -3.19", "O 2.64 -0.55 -3.76", "H 1.93 -3.60 -0.85", "O 3.69 1.59 -2.55", "O -2.92 -1.40 -3.27", "O -0.05 4.80 -2.54", "O -1.66 3.18 -1.14", "O 2.45 4.98 -3.26", "O 2.40 -3.34 -1.65", "Si -0.11 1.47 -4.11", "Si -1.34 3.81 -2.59", "Si 0.98 5.60 -3.49"]}, "run_times": ["the ground state of a slab in VASP, in PBEsol and then r²SCAN and then HSE06, with its answer to a field (119 atoms): 1,987 s on 16 vCPUs (AMD EPYC).", "a core hole of a slab in VASP, in PBEsol and then r²SCAN and then HSE06, 7 runs (119 atoms): 618 to 1,646 s each on 16 vCPUs (AMD EPYC, Intel Xeon)."]}